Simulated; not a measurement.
{"material": "TiAl₃ on Ga₂AsSb(001)", "family": "metallic compounds on III–V and II–VI semiconductors", "design": {"semiconductor": "Ga2AsSb", "face": "(001)", "contact": "TiAl3"}, "name": "TiAl₃ on Ga₂AsSb(001)", "semiconductor": "Ga2AsSb", "semiconductor_face": "(001)", "contact": "TiAl3", "contact_structure": "D0₂₂", "contact_space_group": "I4/mmm", "spin": "none, so any magnetic order is left out", "terminating_element": null, "segregated_element": null, "method": "Periodic cells of alternating semiconductor and contact, each with two interfaces and its own orientation of the contact, which takes the strain. The learned potential PET-MAD chose each cell's endings and arrangement. Our DFT code then relaxed all but the semiconductor's middle in r²SCAN (PAW, 480 eV). A barrier joins r²SCAN's Fermi level to the bulk's HSE06 band edges through the electrostatic potential in that middle, with spin–orbit coupling in the valence edge. It and the interface energy are means of the cell's two interfaces. The interface energy is against the bulk semiconductor and the strained contact, whose strain energy is the learned potential's, at the chemical potentials given, which are in the middle of any range that is left free, and against the pure element for any added atoms. That with no reservoir has each cell at the potentials that favour it least, of those that the two crystals allow with the difference between the two mixed elements held as given. A relaxation has settled once its forces are under 0.12 eV/Å and the next step promises under 0.03 eV, or once they are under 0.35 eV/Å and two steps have gained under 0.03 eV.", "check_against_measurements": {"summary": "This method failed its comparison with measurements on such contacts. Against 47 published barriers of cleanly laid contacts on III–V crystals, nearly all pure metals and two on an antimony-covered face, it was 0.30 eV off (root mean square), and 0.19 eV too low on average. The difference between two contacts on one crystal was 0.22 eV off, which is worse than the 0.17 eV of predicting none, though the difference between two semiconductors under one metal did beat that. These compounds, the ordered alloys and interface energies are unchecked. So these values are this method's, and aren't known to be a real contact's.", "properties": {}}, "notes": ["arsenic's chemical potential is against its layers as r²SCAN relaxed them, which lie much further apart than in grey arsenic", "every interface is clean and at 0 K; the search lets the outer 3 to 4 Å of each crystal mix, which for a reactive metal can take up most or all of the contact, as that may be only 11 Å thick", "the search is short and can miss the lowest arrangement, and the barriers have no image lowering or band bending", "the k-mesh is shifted to leave out the zone's centre, so states at a band's very edge aren't sampled; a negative barrier means that the Fermi level lies in the band, and its size is rough", "VASP supplied the band edges' small steps from the k-mesh to the true extrema, and the spin–orbit shift", "the two mixed elements' chemical potentials differ as the energies of formation of GaAs and GaSb do, or as nearly as the contact allows", "Ga₂AsSb is an ordered crystal, which stands for the alloy with equal parts", "a parent compound's calculated gap is 0.2 to 0.4 eV too narrow, so this crystal's is probably narrower than the real alloy's"], "caution": "Some of these results are doubtful; see the notes after them.", "electron_barrier_eV": 0.12, "hole_barrier_eV": 0.29, "hse06_band_gap_eV": 0.41, "interface_energy_J_per_m2": 1.1, "interface_energy_with_no_reservoir_J_per_m2": 1.45, "values_are": "means over the cells", "cells_without_a_result": 0, "barrier_standard_error_eV": 0.1, "barrier_standard_error_is": "from the 0.14 eV by which such a contact's cells usually scatter", "chemical_potentials_against_the_elements_eV": {"Ga": -0.2, "As": -0.63, "Sb": -0.2, "Ti": -0.87, "Al": -0.29}, "cells": [{"contact_face": "(110)", "contact_strains_percent": [2.9, -2.5], "area_angstrom2": 69.7, "formula": "Al47As16Ga32Sb16Ti18", "electron_barrier_eV": 0.06, "hole_barrier_eV": 0.35, "interface_energy_J_per_m2": 1.06, "rough_electron_barriers_at_the_semiconductors_upper_and_lower_faces_from_the_field_in_its_middle_eV": [0.24, -0.12], "k_mesh": [4, 4, 1], "largest_force_eV_per_angstrom": 0.103, "relaxation_settled": true, "thickest_mixed_layer_angstrom": 0.1, "contact_atoms": 65, "contact_atoms_over_3.6_angstrom_from_the_semiconductors": 42, "structure_from_the_learned_potential": {"lattice_angstrom": [[-8.351, 0.0, 0.0], [-4.176, -8.351, 0.0], [2.098, -0.704, 37.828]], "species": ["Al", "Al", "Al", "Ti", "Ti", "Ti", "Al", "Al", "Al", "Al", "Al", "Al", "Ti", "Ti", "Ti", "Al", "Al", "Al", "Ga", "Sb", "Sb", "Sb", "Sb", "Ga", "Ga", "Ga", "Ga", "As", "As", "As", "As", "Ga", "Ga", "Ga", "Ga", "Sb", "Sb", "Sb", "Sb", "Ga", "Ga", "Ga", "Ga", "As", "As", "As", "As", "Ga", "Ga", "Ga", "Ga", "Sb", "Sb", "Sb", "Sb", "Ga", "Ga", "Ga", "Ga", "As", "As", "As", "As", "Ga", "Ga", "Ga", "Ga", "Sb", "Sb", "Sb", "Sb", "Ga", "Ga", "Ga", "Ga", "Ga", "Ga", "As", "As", "As", "As", "Ti", "Ti", "Ti", "Al", "Al", "Ga", "Al", "Al", "Al", "Al", "Al", "Al", "Ti", "Ti", "Ti", "Al", "Al", "Al", "Al", "Al", "Al", "Al", "Al", "Al", "Ti", "Ti", "Ti", "Al", "Al", "Al", "Al", "Al", "Al", "Al", "Al", "Al", "Ti", "Ti", "Ti", "Al", "Al", "Al", "Al", "Al", "Al", "Al", "Al", "Al"], "cartesian_positions_angstrom": [[-6.255, -6.965, -14.97], [-6.28, -1.383, -14.974], [-2.091, -4.175, -14.935], [-2.089, -1.402, -14.914], [-10.454, -6.944, -14.913], [-6.272, -4.172, -14.904], [-8.36, -8.348, -13.662], [-4.16, -2.781, -13.655], [-8.38, -5.565, -13.652], [-4.192, -5.564, -13.593], [-8.354, -2.781, -13.594], [-4.183, -8.348, -13.541], [-6.306, -6.903, -12.277], [-6.24, -1.441, -12.282], [-2.098, -4.174, -12.188], [-6.27, -4.174, -12.188], [-2.071, -1.291, -12.149], [-10.468, -7.054, -12.148], [-8.36, -8.35, -11.016], [-8.338, -5.593, -10.766], [-4.213, -2.749, -10.767], [-8.328, -2.142, -10.514], [-4.209, -6.195, -10.515], [-8.347, 0.006, -8.856], [-4.191, -4.3, -8.609], [-8.329, -4.041, -8.612], [-4.172, -0.003, -8.609], [-10.436, -4.17, -7.289], [-6.261, -4.171, -7.253], [-10.471, -8.36, -7.334], [-2.051, 0.016, -7.334], [-10.436, -6.282, -5.912], [-6.267, -6.28, -5.899], [-6.26, -2.061, -5.898], [-2.091, -2.059, -5.912], [-8.351, -6.264, -4.326], [-4.176, -6.264, -4.326], [-4.176, -2.088, -4.326], [-8.351, -2.088, -4.326], [-8.351, -4.176, -2.748], [-4.176, -4.176, -2.748], [-4.176, 0.0, -2.748], [0.0, 0.0, -2.748], [-10.439, -4.176, -1.374], [-6.264, -4.176, -1.374], [-10.439, -8.351, -1.374], [-2.088, 0.0, -1.374], [-10.439, -6.264, 0.0], [-6.264, -6.264, 0.0], [-6.264, -2.088, 0.0], [-2.088, -2.088, 0.0], [-8.351, -6.264, 1.579], [-4.176, -6.264, 1.579], [-4.176, -2.088, 1.579], [-8.351, -2.088, 1.579], [-8.351, -4.176, 3.158], [-4.176, -4.176, 3.158], [-4.176, 0.0, 3.158], [0.0, 0.0, 3.158], [-10.439, -4.176, 4.531], [-6.264, -4.176, 4.531], [-10.439, -8.351, 4.531], [-2.088, 0.0, 4.531], [-10.441, -6.263, 5.966], [-6.263, -6.263, 5.96], [-6.233, -2.087, 5.859], [-2.12, -2.087, 5.859], [-8.352, -2.094, 7.35], [-4.176, -2.093, 7.485], [-4.186, -6.268, 7.606], [-8.343, -6.268, 7.602], [-8.224, -0.143, 9.06], [-8.472, -4.046, 9.061], [-4.106, -4.104, 9.182], [-4.241, -0.08, 9.179], [-2.065, -3.51, 10.649], [-6.288, -0.678, 10.653], [-1.979, -0.694, 10.677], [-6.379, -3.493, 10.68], [-6.264, -6.27, 10.85], [-10.442, -6.268, 10.915], [-8.354, -2.091, 11.981], [-8.319, -7.702, 11.919], [-4.215, -4.834, 11.924], [-4.141, -7.646, 12.029], [-8.39, -4.889, 12.032], [-4.18, -2.093, 12.013], [-2.074, -3.479, 13.376], [-6.28, -0.705, 13.38], [-2.075, -0.707, 13.414], [-6.281, -3.481, 13.418], [-6.265, -6.268, 13.429], [-10.441, -6.268, 13.462], [-4.176, -2.094, 14.702], [-4.184, -7.669, 14.724], [-8.344, -4.869, 14.726], [-8.351, -7.664, 14.7], [-4.168, -4.876, 14.704], [-8.347, -2.094, 14.727], [-2.092, -0.701, 16.101], [-10.438, -6.266, 16.125], [-6.259, -3.481, 16.105], [-6.264, -6.268, 16.11], [-2.09, -3.48, 16.086], [-6.262, -0.704, 16.089], [-8.35, -2.092, 17.448], [-8.354, -7.658, 17.442], [-4.173, -4.879, 17.447], [-4.171, -2.093, 17.434], [-4.17, -7.664, 17.449], [-8.344, -4.874, 17.451], [-2.086, -3.483, 18.798], [-6.261, -0.7, 18.808], [-6.263, -6.268, 18.807], [-2.089, -0.7, 18.801], [-10.439, -6.267, 18.818], [-6.261, -3.486, 18.811], [-8.35, -4.876, 20.163], [-4.177, -2.09, 20.151], [-4.173, -7.665, 20.157], [-4.169, -4.878, 20.18], [-8.337, -2.096, 20.174], [-8.353, -7.659, 20.173], [-10.438, -6.26, 21.533], [-6.26, -3.492, 21.53], [-2.086, -0.701, 21.496], [-2.084, -3.484, 21.504], [-6.262, -0.701, 21.545], [-6.266, -6.268, 21.507]]}, "structure_relaxed_in_r2scan": {"lattice_angstrom": [[-8.351, 0.0, 0.0], [-4.176, -8.351, 0.0], [2.091, -0.7, 37.844]], "species": ["Al", "Al", "Al", "Ti", "Ti", "Ti", "Al", "Al", "Al", "Al", "Al", "Al", "Ti", "Ti", "Ti", "Al", "Al", "Al", "Ga", "Sb", "Sb", "Sb", "Sb", "Ga", "Ga", "Ga", "Ga", "As", "As", "As", "As", "Ga", "Ga", "Ga", "Ga", "Sb", "Sb", "Sb", "Sb", "Ga", "Ga", "Ga", "Ga", "As", "As", "As", "As", "Ga", "Ga", "Ga", "Ga", "Sb", "Sb", "Sb", "Sb", "Ga", "Ga", "Ga", "Ga", "As", "As", "As", "As", "Ga", "Ga", "Ga", "Ga", "Sb", "Sb", "Sb", "Sb", "Ga", "Ga", "Ga", "Ga", "Ga", "Ga", "As", "As", "As", "As", "Ti", "Ti", "Ti", "Al", "Al", "Ga", "Al", "Al", "Al", "Al", "Al", "Al", "Ti", "Ti", "Ti", "Al", "Al", "Al", "Al", "Al", "Al", "Al", "Al", "Al", "Ti", "Ti", "Ti", "Al", "Al", "Al", "Al", "Al", "Al", "Al", "Al", "Al", "Ti", "Ti", "Ti", "Al", "Al", "Al", "Al", "Al", "Al", "Al", "Al", "Al"], "cartesian_positions_angstrom": [[-6.254, -6.966, -14.976], [-6.281, -1.382, -14.98], [-2.092, -4.175, -14.962], [-2.088, -1.406, -14.918], [-10.449, -6.943, -14.919], [-6.269, -4.174, -14.929], [-8.356, -8.35, -13.684], [-4.161, -2.797, -13.713], [-8.376, -5.553, -13.711], [-4.184, -5.564, -13.629], [-8.353, -2.785, -13.631], [-4.18, -8.35, -13.546], [-6.313, -6.9, -12.281], [-6.223, -1.449, -12.285], [-2.093, -4.175, -12.223], [-6.268, -4.175, -12.237], [-2.037, -1.306, -12.154], [-10.502, -7.044, -12.154], [-8.359, -8.351, -11.035], [-8.362, -5.57, -10.846], [-4.175, -2.78, -10.847], [-8.285, -2.051, -10.478], [-4.25, -6.296, -10.476], [-8.349, 0.002, -8.755], [-4.18, -4.329, -8.652], [-8.346, -4.018, -8.654], [-4.173, -0.002, -8.613], [-10.438, -4.174, -7.298], [-6.263, -4.174, -7.28], [-10.459, -8.348, -7.286], [-2.064, -0.001, -7.285], [-10.433, -6.268, -5.905], [-6.269, -6.275, -5.899], [-6.258, -2.073, -5.898], [-2.094, -2.08, -5.904], [-8.351, -6.264, -4.326], [-4.176, -6.264, -4.326], [-4.176, -2.088, -4.326], [-8.351, -2.088, -4.326], [-8.351, -4.176, -2.748], [-4.176, -4.176, -2.748], [-4.176, 0.0, -2.748], [0.0, 0.0, -2.748], [-10.439, -4.176, -1.374], [-6.264, -4.176, -1.374], [-10.439, -8.351, -1.374], [-2.088, 0.0, -1.374], [-10.439, -6.264, 0.0], [-6.264, -6.264, 0.0], [-6.264, -2.088, 0.0], [-2.088, -2.088, 0.0], [-8.351, -6.264, 1.579], [-4.176, -6.264, 1.579], [-4.176, -2.088, 1.579], [-8.351, -2.088, 1.579], [-8.351, -4.176, 3.158], [-4.176, -4.176, 3.158], [-4.176, 0.0, 3.158], [0.0, 0.0, 3.158], [-10.439, -4.176, 4.531], [-6.264, -4.176, 4.531], [-10.439, -8.351, 4.531], [-2.088, 0.0, 4.531], [-10.442, -6.263, 5.951], [-6.265, -6.263, 5.951], [-6.214, -2.089, 5.872], [-2.141, -2.086, 5.872], [-8.353, -2.09, 7.329], [-4.177, -2.089, 7.528], [-4.181, -6.278, 7.571], [-8.35, -6.252, 7.569], [-8.206, -0.136, 9.036], [-8.5, -4.044, 9.036], [-4.107, -4.15, 9.186], [-4.248, -0.029, 9.187], [-2.043, -3.496, 10.656], [-6.312, -0.685, 10.658], [-1.935, -0.686, 10.683], [-6.423, -3.498, 10.683], [-6.267, -6.265, 10.825], [-10.441, -6.267, 10.884], [-8.352, -2.09, 12.016], [-8.307, -7.725, 11.908], [-4.224, -4.807, 11.909], [-4.135, -7.628, 12.056], [-8.397, -4.904, 12.057], [-4.178, -2.09, 12.043], [-2.066, -3.488, 13.41], [-6.289, -0.693, 13.412], [-2.064, -0.682, 13.436], [-6.292, -3.498, 13.437], [-6.266, -6.265, 13.442], [-10.441, -6.266, 13.465], [-4.178, -2.091, 14.705], [-4.183, -7.66, 14.744], [-8.349, -4.871, 14.745], [-8.353, -7.66, 14.695], [-4.176, -4.872, 14.694], [-8.353, -2.09, 14.749], [-2.092, -0.7, 16.116], [-10.44, -6.267, 16.128], [-6.263, -3.48, 16.117], [-6.266, -6.267, 16.117], [-2.091, -3.482, 16.102], [-6.264, -0.698, 16.106], [-8.352, -2.09, 17.47], [-8.355, -7.654, 17.452], [-4.178, -4.88, 17.45], [-4.179, -2.09, 17.441], [-4.175, -7.661, 17.458], [-8.352, -4.871, 17.458], [-2.09, -3.479, 18.798], [-6.263, -0.698, 18.816], [-6.266, -6.27, 18.806], [-2.091, -0.7, 18.809], [-10.441, -6.265, 18.817], [-6.262, -3.482, 18.814], [-8.353, -4.872, 20.155], [-4.181, -2.086, 20.148], [-4.174, -7.665, 20.155], [-4.177, -4.875, 20.166], [-8.34, -2.094, 20.176], [-8.365, -7.655, 20.172], [-10.443, -6.259, 21.523], [-6.261, -3.49, 21.523], [-2.09, -0.698, 21.5], [-2.088, -3.48, 21.485], [-6.264, -0.699, 21.548], [-6.267, -6.269, 21.488]]}}, {"contact_face": "(001)", "contact_strains_percent": [-2.3, -2.3], "area_angstrom2": 69.7, "formula": "Al48As19Ga32Sb16Ti20", "electron_barrier_eV": 0.18, "hole_barrier_eV": 0.23, "interface_energy_J_per_m2": 1.13, "depth_of_the_deepest_atom_whose_bonding_differs_from_the_bulks_angstrom": 4.2, "k_mesh": [4, 4, 1], "largest_force_eV_per_angstrom": 0.108, "relaxation_settled": true, "thickest_mixed_layer_angstrom": 1.7, "contact_atoms": 68, "contact_atoms_over_3.6_angstrom_from_the_semiconductors": 39, "structure_from_the_learned_potential": {"lattice_angstrom": [[8.351, 0.0, 0.0], [0.0, 8.351, 0.0], [-1.744, -0.85, 39.236]], "species": ["Al", "Al", "Al", "Al", "Al", "Al", "Al", "Al", "Al", "Al", "Al", "Al", "Al", "Ti", "Ti", "Ti", "Ti", "Ti", "As", "As", "As", "As", "Ga", "Ga", "Ga", "Ga", "Sb", "Sb", "Sb", "Sb", "Ga", "Ga", "Ga", "Ga", "As", "As", "As", "As", "Ga", "Ga", "Ga", "Ga", "Sb", "Sb", "Sb", "Sb", "Ga", "Ga", "Ga", "Ga", "As", "As", "As", "As", "Ga", "Ga", "Ga", "Ga", "Sb", "Sb", "Sb", "Sb", "Ga", "Ga", "Ga", "Ga", "As", "As", "As", "As", "Ga", "Ga", "Ga", "Ga", "Sb", "Sb", "Sb", "Sb", "Ga", "Ga", "Ga", "Ga", "Al", "As", "As", "As", "Ti", "Ti", "Al", "Al", "Ti", "Ti", "Ti", "Al", "Al", "Al", "Al", "Al", "Al", "Al", "Al", "Al", "Al", "Al", "Al", "Ti", "Ti", "Ti", "Ti", "Ti", "Al", "Al", "Al", "Al", "Al", "Al", "Al", "Al", "Al", "Al", "Al", "Al", "Al", "Al", "Al", "Ti", "Ti", "Ti", "Ti", "Ti", "Al", "Al", "Al", "Al", "Al"], "cartesian_positions_angstrom": [[2.157, 2.087, -16.866], [5.497, 3.767, -16.855], [7.168, 0.404, -16.854], [3.817, 7.103, -16.846], [0.498, 5.424, -16.846], [2.983, 4.583, -16.845], [1.332, 7.942, -16.841], [8.016, 2.916, -16.824], [4.652, 1.257, -16.823], [6.335, 6.261, -16.815], [6.334, 2.09, -14.809], [4.653, 5.417, -14.757], [8.017, 7.108, -14.745], [2.156, 6.264, -14.654], [7.316, 4.574, -14.627], [5.361, 7.944, -14.618], [3.677, 2.878, -14.621], [0.64, 1.3, -14.609], [2.962, 0.388, -13.904], [1.356, 3.791, -13.88], [5.553, 3.705, -12.961], [7.113, 0.49, -12.954], [6.23, 6.289, -12.313], [2.05, 6.276, -12.072], [2.109, 2.075, -11.975], [6.294, 2.09, -11.285], [8.279, 6.294, -10.444], [4.195, 6.242, -10.446], [4.028, 2.004, -10.106], [0.197, 2.184, -10.091], [-0.005, 8.299, -8.706], [4.185, 4.239, -8.709], [4.133, 8.2, -8.65], [0.042, 4.34, -8.644], [6.253, 8.337, -7.309], [6.275, 4.198, -7.307], [2.06, -0.051, -7.274], [2.12, 4.236, -7.274], [6.263, 6.269, -5.91], [6.263, 2.092, -5.928], [2.089, 6.269, -5.873], [2.088, 2.092, -5.929], [8.351, 6.264, -4.326], [0.0, 2.088, -4.326], [4.176, 6.264, -4.326], [4.176, 2.088, -4.326], [0.0, 0.0, -2.748], [0.0, 4.176, -2.748], [4.176, 0.0, -2.748], [4.176, 4.176, -2.748], [6.264, 8.351, -1.374], [6.264, 4.176, -1.374], [2.088, 0.0, -1.374], [2.088, 4.176, -1.374], [6.264, 6.264, 0.0], [6.264, 2.088, 0.0], [2.088, 6.264, 0.0], [2.088, 2.088, 0.0], [8.351, 6.264, 1.579], [0.0, 2.088, 1.579], [4.176, 6.264, 1.579], [4.176, 2.088, 1.579], [0.0, 0.0, 3.158], [0.0, 4.176, 3.158], [4.176, 0.0, 3.158], [4.176, 4.176, 3.158], [6.264, 8.351, 4.531], [6.264, 4.176, 4.531], [2.088, 0.0, 4.531], [2.088, 4.176, 4.531], [6.262, 6.263, 5.925], [6.262, 2.087, 5.979], [2.087, 6.264, 5.867], [2.089, 2.088, 5.873], [4.125, 6.467, 7.491], [0.049, 6.051, 7.49], [0.091, 2.004, 7.657], [4.078, 2.167, 7.668], [1.155, 4.096, 9.21], [3.015, 0.07, 9.214], [0.251, 8.072, 9.182], [3.93, 4.452, 9.193], [6.268, 2.082, 9.512], [6.864, 4.603, 9.77], [5.66, 7.908, 9.773], [2.088, 2.075, 11.328], [4.509, 1.185, 11.597], [8.021, 2.963, 11.596], [3.728, 6.968, 11.616], [0.442, 5.534, 11.619], [1.368, 8.06, 11.557], [2.808, 4.441, 11.56], [6.26, 6.249, 11.622], [7.189, 0.447, 11.671], [5.34, 3.702, 11.676], [5.421, 7.909, 13.762], [7.101, 4.589, 13.763], [6.262, 2.073, 13.772], [2.085, 6.251, 13.778], [7.943, 7.112, 13.774], [4.579, 5.388, 13.774], [1.246, 3.763, 13.798], [2.926, 0.387, 13.798], [0.433, 1.263, 13.811], [3.738, 2.887, 13.812], [5.425, 3.742, 15.926], [2.086, 2.074, 15.935], [7.099, 0.406, 15.926], [3.758, 7.074, 15.928], [0.415, 5.426, 15.929], [4.59, 1.23, 15.946], [1.254, 7.924, 15.948], [6.26, 6.249, 15.934], [2.915, 4.575, 15.948], [7.931, 2.917, 15.946], [3.755, 2.909, 18.09], [0.414, 1.239, 18.091], [5.427, 7.918, 18.09], [2.085, 6.25, 18.092], [7.095, 4.579, 18.09], [6.26, 2.073, 18.091], [2.922, 0.402, 18.094], [7.93, 7.084, 18.091], [4.59, 5.414, 18.091], [1.248, 3.746, 18.094], [6.255, 6.247, 20.252], [2.925, 4.579, 20.254], [7.928, 2.907, 20.251], [4.591, 1.237, 20.254], [1.253, 7.92, 20.253], [5.427, 3.741, 20.241], [2.08, 2.074, 20.239], [7.098, 0.4, 20.242], [3.751, 7.084, 20.243], [0.412, 5.414, 20.248]]}, "structure_relaxed_in_r2scan": {"lattice_angstrom": [[8.351, 0.0, 0.0], [0.0, 8.351, 0.0], [-1.752, -0.847, 39.196]], "species": ["Al", "Al", "Al", "Al", "Al", "Al", "Al", "Al", "Al", "Al", "Al", "Al", "Al", "Ti", "Ti", "Ti", "Ti", "Ti", "As", "As", "As", "As", "Ga", "Ga", "Ga", "Ga", "Sb", "Sb", "Sb", "Sb", "Ga", "Ga", "Ga", "Ga", "As", "As", "As", "As", "Ga", "Ga", "Ga", "Ga", "Sb", "Sb", "Sb", "Sb", "Ga", "Ga", "Ga", "Ga", "As", "As", "As", "As", "Ga", "Ga", "Ga", "Ga", "Sb", "Sb", "Sb", "Sb", "Ga", "Ga", "Ga", "Ga", "As", "As", "As", "As", "Ga", "Ga", "Ga", "Ga", "Sb", "Sb", "Sb", "Sb", "Ga", "Ga", "Ga", "Ga", "Al", "As", "As", "As", "Ti", "Ti", "Al", "Al", "Ti", "Ti", "Ti", "Al", "Al", "Al", "Al", "Al", "Al", "Al", "Al", "Al", "Al", "Al", "Al", "Ti", "Ti", "Ti", "Ti", "Ti", "Al", "Al", "Al", "Al", "Al", "Al", "Al", "Al", "Al", "Al", "Al", "Al", "Al", "Al", "Al", "Ti", "Ti", "Ti", "Ti", "Ti", "Al", "Al", "Al", "Al", "Al"], "cartesian_positions_angstrom": [[2.169, 2.09, -16.847], [5.514, 3.757, -16.847], [7.17, 0.414, -16.843], [3.828, 7.105, -16.82], [0.508, 5.425, -16.815], [2.998, 4.584, -16.825], [1.336, 7.946, -16.818], [8.016, 2.921, -16.812], [4.671, 1.256, -16.813], [6.345, 6.262, -16.786], [6.35, 2.087, -14.79], [4.663, 5.408, -14.76], [8.027, 7.124, -14.742], [2.167, 6.268, -14.641], [7.335, 4.576, -14.607], [5.358, 7.946, -14.61], [3.679, 2.845, -14.596], [0.678, 1.346, -14.556], [2.976, 0.357, -13.992], [1.378, 3.83, -13.931], [5.533, 3.673, -12.979], [7.136, 0.514, -12.968], [6.25, 6.28, -12.332], [2.063, 6.272, -12.063], [2.041, 2.035, -12.034], [6.283, 2.076, -11.251], [8.286, 6.289, -10.458], [4.211, 6.241, -10.464], [3.971, 2.002, -10.138], [0.204, 2.18, -10.074], [-0.012, 8.289, -8.712], [4.184, 4.235, -8.73], [4.128, 8.199, -8.666], [0.039, 4.347, -8.643], [6.248, 8.339, -7.319], [6.267, 4.191, -7.315], [2.055, -0.066, -7.281], [2.123, 4.246, -7.282], [6.261, 6.266, -5.917], [6.263, 2.088, -5.933], [2.09, 6.266, -5.869], [2.087, 2.09, -5.943], [8.351, 6.264, -4.326], [0.0, 2.088, -4.326], [4.176, 6.264, -4.326], [4.176, 2.088, -4.326], [0.0, 0.0, -2.748], [0.0, 4.176, -2.748], [4.176, 0.0, -2.748], [4.176, 4.176, -2.748], [6.264, 8.351, -1.374], [6.264, 4.176, -1.374], [2.088, 0.0, -1.374], [2.088, 4.176, -1.374], [6.264, 6.264, 0.0], [6.264, 2.088, 0.0], [2.088, 6.264, 0.0], [2.088, 2.088, 0.0], [8.351, 6.264, 1.579], [0.0, 2.088, 1.579], [4.176, 6.264, 1.579], [4.176, 2.088, 1.579], [0.0, 0.0, 3.158], [0.0, 4.176, 3.158], [4.176, 0.0, 3.158], [4.176, 4.176, 3.158], [6.264, 8.351, 4.531], [6.264, 4.176, 4.531], [2.088, 0.0, 4.531], [2.088, 4.176, 4.531], [6.263, 6.263, 5.953], [6.264, 2.087, 5.965], [2.088, 6.263, 5.868], [2.088, 2.088, 5.861], [4.106, 6.423, 7.507], [0.069, 6.096, 7.505], [0.09, 2.033, 7.614], [4.087, 2.136, 7.615], [1.117, 4.132, 9.23], [3.058, 0.036, 9.232], [0.251, 8.136, 9.176], [3.924, 4.381, 9.178], [6.261, 2.077, 9.622], [6.868, 4.592, 9.817], [5.661, 7.915, 9.814], [2.088, 2.079, 11.353], [4.488, 1.193, 11.634], [8.037, 2.962, 11.634], [3.718, 6.963, 11.656], [0.455, 5.545, 11.658], [1.356, 8.106, 11.561], [2.816, 4.404, 11.56], [6.262, 6.252, 11.64], [7.157, 0.448, 11.716], [5.366, 3.707, 11.717], [5.416, 7.909, 13.784], [7.107, 4.597, 13.785], [6.261, 2.078, 13.802], [2.087, 6.252, 13.804], [7.944, 7.118, 13.8], [4.58, 5.388, 13.8], [1.248, 3.759, 13.82], [2.925, 0.393, 13.822], [0.434, 1.271, 13.841], [3.738, 2.883, 13.84], [5.428, 3.745, 15.933], [2.087, 2.075, 15.944], [7.096, 0.412, 15.934], [3.756, 7.078, 15.936], [0.416, 5.424, 15.939], [4.59, 1.233, 15.96], [1.251, 7.925, 15.966], [6.263, 6.254, 15.944], [2.921, 4.577, 15.966], [7.934, 2.921, 15.964], [3.756, 2.911, 18.096], [0.416, 1.242, 18.097], [5.428, 7.919, 18.093], [2.086, 6.252, 18.095], [7.097, 4.584, 18.094], [6.262, 2.075, 18.095], [2.922, 0.407, 18.098], [7.933, 7.086, 18.094], [4.589, 5.417, 18.092], [1.251, 3.749, 18.101], [6.254, 6.25, 20.251], [2.927, 4.584, 20.25], [7.927, 2.914, 20.26], [4.594, 1.238, 20.25], [1.254, 7.923, 20.26], [5.427, 3.747, 20.234], [2.086, 2.077, 20.23], [7.098, 0.404, 20.23], [3.754, 7.087, 20.233], [0.416, 5.418, 20.234]]}}], "notes_on_the_results": {"notes": ["in cell 2 the two interfaces together are rich in the semiconductor's anions, as the search could choose among a face's endings and add atoms; a real contact with fewer to draw on could have another barrier", "at electron barriers under 0.19 eV the Fermi level is inside r²SCAN's own conduction band, whose electrons may hold the barrier up", "in 1 of its 2 cells the two crystals have mixed, so the interface isn't abrupt: the barrier there is that of the mixed layer found, and not of the contact's own crystal and face, and the interface energy includes the heat of that reaction, as far as this thin cell and short search let it go", "the search could add or remove atoms at the chemical potentials given, as if from a reservoir, and the interface energy includes what that gained; had the two crystals been their only source, with pure elements left over or the alloy's proportions shifted, the same cells would give 1.45 J/m², or less if those elements reacted in turn", "along (001) this ordered alloy is a stack of pure planes, and the search tried only three of each face's four endings, so which parent compound's layer meets the contact, and a surplus of up to a plane, may come from that limit or from only a slight preference"]}, "run_times": ["structure search with the learned potential PET-MAD, 2 runs (129 to 135 atoms): 604 to 662 s each on 16 vCPUs (AMD EPYC, Intel Xeon).", "r²SCAN relaxation in our DFT code, 2 runs (129 to 135 atoms): 117 to 122 s each on 16 vCPUs (AMD EPYC).", "r²SCAN single point in our DFT code (129 atoms): 416 s on 16 vCPUs (AMD EPYC).", "r²SCAN single point in our DFT code (135 atoms): 158 s on 16 vCPUs (AMD EPYC)."]}